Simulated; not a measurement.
{"formula": "Na2MnScTe4", "space_group": "P2/m", "property": "electric field gradients and quadrupole couplings", "method": {"name": "r²SCAN+rVV10", "program": "dft", "known_error": "In our tests on 74 crystals, none a known magnet or with a U, 83 quadrupole couplings lay typically 10% from the measured ones, but small ones can be far off, and in four salts with nearly degenerate d orbitals Fe's Mössbauer splittings were mostly 1.6 to 3 times too large."}, "notes": ["The gradients are for atoms at rest. Vzz is the tensor's principal value of largest size. A coupling is the size of eQVzz/h, for the isotope's tabulated quadrupole moment Q (Stone, IAEA, INDC(NDS)-0833, 2021). A site's number counts its element's sites in the structure's order.", "Spin–orbit coupling is left out, which can move the gradients at and beside Te. In our tests it moved some heavy elements' by next to nothing, and Bi's in Bi₂Se₃ by over half.", "The gradients are those of the magnetic state, whose order, uneven filling of the orbitals or slight distortion can give a site a gradient or an asymmetry that the structure's symmetry forbids. Where it makes a site's atoms differ, the largest is given. An NQR line leaves out the hyperfine field of that order, which would split it.", "The remaining notes are on the crystal's structure and ground state.", "r²SCAN+rVV10 can give a metal moments that are too large, or that the real one lacks, and can choose the wrong order."], "caution": "Some of these results are doubtful; see the notes after them.", "values": {"sites": {"Na1": {"Vzz_1e21_V_per_m2": -0.22, "asymmetry": 0.04, "Vzz_axis": "at 38° to its shortest bond (to Te)", "isotope": "23Na", "quadrupole_coupling_size_MHz": 0.545, "highest_NQR_line_MHz": 0.272}, "Na2": {"Vzz_1e21_V_per_m2": -0.22, "asymmetry": 0.64, "Vzz_axis": "at 45° to its shortest bond (to Te)", "isotope": "23Na", "quadrupole_coupling_size_MHz": 0.564, "highest_NQR_line_MHz": 0.301}, "Mn": {"Vzz_1e21_V_per_m2": 0.7, "asymmetry": 0.15, "isotope": "55Mn", "quadrupole_coupling_size_MHz": 5.56, "highest_NQR_line_MHz": 1.66}, "Sc": {"Vzz_1e21_V_per_m2": 0.53, "asymmetry": 0.5, "isotope": "45Sc", "quadrupole_coupling_size_MHz": 2.81, "highest_NQR_line_MHz": 0.587}, "Te1": {"Vzz_1e21_V_per_m2": -16.4, "asymmetry": 0.75}, "Te2": {"Vzz_1e21_V_per_m2": 19.1, "asymmetry": 0.05}}}, "structure": {"cell": {"a": 7.147, "b": 4.147, "c": 7.815, "beta": 107.55}, "sites": [["Na", "1a", 0, 0, 0], ["Na", "1e", 0.5, 0.5, 0], ["Mn", "1f", 0, 0.5, 0.5], ["Sc", "1g", 0.5, 0, 0.5], ["Te", "2m", 0.2334, 0, 0.7157], ["Te", "2n", 0.2531, 0.5, 0.2814]], "relaxed_in": "r²SCAN+rVV10", "starting_structure": "a calculated one from the Alexandria database"}, "ground_state": {"method": "r²SCAN+rVV10", "program": "dft", "energy_above_hull_meV_per_atom": 30, "magnetic_order": "ferromagnetic"}, "notes_on_the_results": {"notes": ["At Mn, Sc, Te1 and Te2, a coarser mesh of k-points may change the gradient by up to a quarter, or by 0.04 × 10²¹ V/m² where it is small."]}, "run_times": {"this_property": ["r²SCAN+rVV10 single point with electric field gradients, 2 runs (8 atoms, spin-polarised): 79 s (840 k-points) and 4.1 min (1,800 k-points) on 16 vCPUs (Intel Xeon)."]}}